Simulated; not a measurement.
{"formula": "Rb2Sn2(NH3)", "space_group": "P2_1/c", "property": "effective masses", "method": {"name": "r²SCAN+rVV10 without spin–orbit coupling or phonons, as the bare bands' conductivity masses, averaged over each edge's carriers at 300 K", "program": "The DFT code and BoltzTraP2 26.3.1", "known_error": "In our tests against HSE06 with spin–orbit coupling, r²SCAN's mean masses were 8% off for the electrons of 12 semiconductors and 13% off for the holes of nine, which were mostly too light."}, "notes": ["A carrier's mass is the harmonic mean over directions.", "The distance to the next band is the least at one k-point, among the states within 0.1 eV of the edge.", "Spin–orbit coupling on its heavy atoms can change the masses markedly.", "Coordinates of k are in the reciprocal axes of the conventional cell.", "The remaining notes are on the crystal's structure and ground state.", "The gap in r²SCAN+rVV10 is typically 20 to 30% too narrow, by our tests."], "values": {"electron_mass_mₑ": 0.4, "electron_masses_by_direction_mₑ": {"along b": 0.34, "along c": 0.38, "normal to the bc plane": 0.53}, "electron_density_of_states_mass_mₑ": 0.63, "effective_density_of_conduction_states_at_300_K_per_cm3": 1.3e+19, "conduction_bottom_at": "zone-boundary point k = (0.5, 0.5, −0.5)", "distance_to_the_next_conduction_band_eV": 0.0, "hole_mass_mₑ": 2.0, "hole_masses_by_direction_mₑ": {"at 10° from [101]": 0.97, "at 10° from [10−1]": 3.9, "along b": 4.2}, "hole_density_of_states_mass_mₑ": 3.8, "effective_density_of_valence_states_at_300_K_per_cm3": 1.9e+20, "valence_top_at": "Γ", "distance_to_the_next_valence_band_eV": 0.0}, "structure": {"cell": {"a": 13.245, "b": 9.344, "c": 13.112, "beta": 107.84}, "sites": [["Rb", "4e", 0.0347, 0.1965, 0.491], ["Rb", "4e", 0.0762, 0.5506, 0.3208], ["Rb", "4e", 0.3678, 0.2194, 0.5805], ["Rb", "4e", 0.4135, 0.7104, 0.5634], ["Sn", "4e", 0.1878, 0.5826, 0.8518], ["Sn", "4e", 0.1894, 0.5185, 0.6324], ["Sn", "4e", 0.217, 0.2139, 0.2899], ["Sn", "4e", 0.3855, -0.0004, 0.3149], ["N", "4e", 0.1733, 0.5649, 0.1345], ["N", "4e", 0.4232, 0.5737, 0.3545], ["H", "4e", 0.1945, 0.5659, 0.0655], ["H", "4e", 0.2004, 0.66, 0.1719], ["H", "4e", 0.2144, 0.0164, 0.6814], ["H", "4e", 0.3712, 0.0097, 0.8466], ["H", "4e", 0.3781, 0.6627, 0.3264], ["H", "4e", 0.4632, 0.5533, 0.3003]], "relaxed_in": "r²SCAN+rVV10", "starting_structure": "a calculated one from the Materials Project"}, "ground_state": {"method": "r²SCAN+rVV10", "program": "dft", "energy_above_hull_meV_per_atom": 0, "magnetic_order": "none"}, "notes_on_the_results": {"notes": ["Two bands meet at the conduction bottom, to within 5 meV."]}, "run_times": {"this_property": ["r²SCAN+rVV10 single point with band energies, 7 runs (64 atoms, 8 k-points): from 14 s (bands at 1 k-point) to 5.9 min (bands at 320 k-points) on 16 vCPUs (AMD EPYC), summing to 22 min.", "BoltzTraP2, band interpolation and Boltzmann transport (64 atoms, 16 bands, 574 irreducible k-points): 9 s on 4 vCPUs (Intel Xeon).", "Together these used 5.9 vCPU-hours."]}}